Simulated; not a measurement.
{"formula": "CuInSb2Se5", "space_group": "Cmc2_1", "property": "spin–orbit splittings at the band edges", "method": {"name": "r²SCAN with spin–orbit coupling", "program": "dft", "known_error": "In our tests on 11 semiconductors with no atom heavier than tellurium, r²SCAN's split-off energies were typically 5% under the measured ones (in Carrier and Wei, arXiv:cond-mat/0403409), while its gaps are usually too narrow, and its spin splittings have had only one test against measurement (Sakano et al., arXiv:1205.3005)."}, "notes": ["The bands, and so the gap, were made self-consistent with spin–orbit coupling, with no atom moved.", "The remaining notes are on the crystal's structure and ground state.", "r²SCAN+rVV10 puts Cu's and Ag's filled d levels too high, so such a compound's gap is typically 0.6 to 1.1 eV too narrow, and can close."], "caution": "Some of these results are doubtful; see the notes after them.", "structure": {"cell": {"a": 3.905, "b": 18.358, "c": 12.484}, "sites": [["Cu", "4a", 0, 0.0682, 0], ["In", "4a", 0, 0.2767, 0.4421], ["Sb", "4a", 0, 0.3981, 0.207], ["Sb", "4a", 0, 0.4061, 0.8025], ["Se", "4a", 0, 0.0051, 0.167], ["Se", "4a", 0, 0.1306, 0.4464], ["Se", "4a", 0, 0.189, 0.0748], ["Se", "4a", 0, 0.2082, 0.7778], ["Se", "4a", 0, 0.4622, 0.3993]], "relaxed_in": "r²SCAN+rVV10", "starting_structure": "a calculated one from the Alexandria database"}, "values": {"r²SCAN_gap_without_the_coupling_eV": 0.46, "r²SCAN_gap_with_the_coupling_eV": 0.43, "valence_top_at": "Γ", "conduction_bottom_at": "Γ", "valence_spin_splitting_meV": 0, "valence_spin_splitting_coefficient_α_eV_Å": "under 0.05", "conduction_spin_splitting_meV": 0, "conduction_spin_splitting_coefficient_α_eV_Å": 0.19}, "ground_state": {"method": "r²SCAN+rVV10", "program": "dft", "energy_above_hull_meV_per_atom": 62, "magnetic_order": "none"}, "notes_on_the_results": {"notes": ["r²SCAN's gap with the coupling, 0.43 eV, is well under HSE06's with spin–orbit coupling, 0.95, which can make the spin splittings many times too large.", "Without the coupling, neither edge is a threefold level that lies clear of the other bands, so no split-off energy is given.", "Spins at the valence edge: the band's two branches lie within 1 meV of each other. Near Γ they have no splitting that is linear in k, or one with a coefficient under 0.05 eV Å.", "Spins at the conduction edge: the band's two branches lie within 1 meV of each other. Near Γ they part by 2αk, with a linear coefficient α of 0.19 eV Å along [0 1 0] and next to nothing across it. The spins keep mostly to one axis, along [1 0 0]. Their component along it makes up 100% of their squared length, with each direction of k weighted by its splitting squared. Rashba's pattern makes up 49% of the spins' squared length, with the same weights."]}, "run_times": {"this_property": ["r²SCAN single point, 2 runs (18 atoms): 39 s (20 k-points) and 1.7 min (80 k-points) on 4 vCPUs (Intel Xeon).", "r²SCAN single point with band energies (18 atoms, 80 k-points, bands at 69 k-points): 50 s on 16 vCPUs (Intel Xeon).", "r²SCAN single point with band energies (18 atoms, 80 k-points, bands at 4 k-points): 2.1 min on 4 vCPUs (Intel Xeon).", "r²SCAN+SOC single point with band energies (18 atoms, 40 k-points, with a search for the band edges over many further k-points): 2.5 min on 16 vCPUs (AMD EPYC).", "Together these used 72 vCPU-minutes."]}}